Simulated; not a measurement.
{"formula": "TiCuGaGe", "space_group": "P4/nmm", "property": "electric field gradients and quadrupole couplings", "method": {"name": "r²SCAN", "program": "dft", "known_error": "In our tests on 74 crystals, 83 quadrupole couplings of various elements lay typically 10% from the measured ones, and within 25% four times in five, though small ones can be far off."}, "notes": ["The gradients are for atoms at rest. Vzz is the tensor's principal value of largest size. A coupling is the size of eQVzz/h, for the isotope's tabulated quadrupole moment Q (Stone, IAEA, INDC(NDS)-0833, 2021)."], "caution": "Some of these results are doubtful; see the notes after them.", "values": {"sites": {"Ti": {"Vzz_1e21_V_per_m2": -0.18, "asymmetry": 0.0, "isotope": "49Ti", "quadrupole_coupling_size_MHz": 1.06, "highest_NQR_line_MHz": 0.227}, "Cu": {"Vzz_1e21_V_per_m2": 0.29, "asymmetry": 0.0, "Vzz_axis": "along c", "isotope": "63Cu", "quadrupole_coupling_size_MHz": 1.53, "highest_NQR_line_MHz": 0.766}, "Ga": {"Vzz_1e21_V_per_m2": -0.98, "asymmetry": 0.0, "isotope": "69Ga", "quadrupole_coupling_size_MHz": 4.05, "highest_NQR_line_MHz": 2.03}, "Ge": {"Vzz_1e21_V_per_m2": 12.2, "asymmetry": 0.0, "isotope": "73Ge", "quadrupole_coupling_size_MHz": 57.7, "highest_NQR_line_MHz": 9.62}}}, "structure": {"origin_choice": 2, "cell": {"a": 3.693, "c": 8.653}, "sites": [["Ti", "2c", 0.25, 0.25, 0.2505], ["Cu", "2a", 0.75, 0.25, 0], ["Ga", "2b", 0.75, 0.25, 0.5], ["Ge", "2c", 0.25, 0.25, 0.8022]], "relaxed_in": "r²SCAN", "starting_structure": "a calculated one from the Alexandria database"}, "ground_state": {"method": "r²SCAN", "program": "dft", "energy_above_hull_meV_per_atom": 50, "magnetic_order": "none"}, "notes_on_the_results": {"notes": ["By Löwdin's projections, Cu's d orbitals hold 9.70 electrons, and dxy + dx²−y² − (dxz + dyz)/2 − dz² is +0.04, with z along the axis of Vzz. These counts move charge from anions to cations, so they compare only between sites with like neighbours, and to about 0.03 electron. A positive imbalance makes Vzz more positive, but uneven p orbitals, which aren't counted, often outweigh it.", "At Ti, Ga and Ge, a coarser mesh of k-points may change the gradient by up to a quarter, or by 0.04 × 10²¹ V/m² where it is small."]}, "run_times": {"this_property": ["r²SCAN single point with electric field gradients (8 atoms, 3,388 k-points): 10 s on 16 vCPUs (AMD EPYC).", "r²SCAN single point with electric field gradients (8 atoms, 1,568 k-points): 26 s on 4 vCPUs (Intel Xeon).", "r²SCAN single point (8 atoms, 726 k-points): 36 s on 4 vCPUs (Intel Xeon).", "Together these used 6.8 vCPU-minutes."]}}